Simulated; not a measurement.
{"formula": "PbO", "space_group": "Pbcm", "property": "vacancy", "of": {"defect": "Pb vacancy", "charge": 0}, "method": {"name": "r²SCAN+rVV10 supercell, relaxed in a fixed cell", "program": "dft", "known_error": "In 25 pure metals the vacancy's energy was 0.3 eV from the measured one on average and up to 1.1 eV off, and five vacancies other than O's in compounds with a gap were 0.2 to 1.1 eV too low; no alloy or metallic compound was checked, and of magnetic compounds only two oxides, whose O vacancies were 0.3 and 0.9 eV too high."}, "notes": ["It is in a supercell of 64 atoms that repeats every 11.1 Å.", "In the compound the chemical potential of Pb is at most its element's, and wherever it is lower, the vacancy costs less by as much.", "Only the neutral defect was calculated, though in a crystal with a gap a charged one may cost less.", "The values leave out spin–orbit coupling.", "The remaining notes are on the crystal's structure and ground state.", "The gap in r²SCAN+rVV10 is typically 20 to 30% too narrow, by our tests.", "With spin–orbit coupling a gap in r²SCAN+rVV10 is usually too narrow, so it needn't be nearer the real one than the gap without."], "caution": "Some of these results are doubtful; see the notes after them.", "values": {"formation_energy_with_its_atom_put_in_its_element_eV": 4.65, "element_as": "fcc Pb (space group Fm-3m)", "change_of_net_moment_muB": 0.0}, "structure": {"cell": {"a": 5.93, "b": 5.509, "c": 4.706}, "sites": [["Pb", "4d", 0.2298, 0.0109, 0.25], ["O", "4d", 0.1329, 0.407, 0.25]], "relaxed_in": "r²SCAN+rVV10", "starting_structure": "a measured one from the Crystallography Open Database"}, "ground_state": {"method": "r²SCAN+rVV10", "program": "dft", "energy_above_hull_meV_per_atom": 0, "magnetic_order": "none"}, "notes_on_the_results": {"notes": ["With no atom moved, it would take 6.01 eV in a run without spin, and perhaps far less with spin.", "Relaxing moves the nearest atoms: 4 O by between 0.26 Å inwards and 0.15 Å outwards. That counts only the distance from the site, and the whole move is up to 1.20 Å. The distances that shorten by 0.4 Å or more, to under 3.6 Å, are 1 O–O from 3.17 to 1.49 Å, 1 O–Pb from 3.38 to 2.49 Å, 1 O–Pb from 3.38 to 2.84 Å, 2 O–Pb from 3.93 to 3.40 Å, 2 O–Pb from 4.52 to 3.43 Å and 2 O–O from 4.45 to 3.43 Å.", "The crystal's gap in r²SCAN+rVV10 is 2.43 eV, and the vacancy leaves no level deep in it, and no free electrons or holes. Its filled levels lie up to about 0.2 eV above the valence band.", "A learned potential (PET-OMat) gave DFT its first guess, and found no other low minimum by pushing the atoms around this vacancy. Three further starting structures for DFT had a new bond between two of the vacancy's anions. One of those gave the lowest form. Also relaxed: the same site from its first guess, 0.07 eV higher (its largest move is O's 0.75 Å); the same site from a starting structure with bonded anions, 0.09 eV higher (its largest move is O's 1.14 Å and its shortest new contact is O–O at 1.48 Å); the same site from a starting structure with bonded anions, 0.32 eV higher (its largest move is O's 1.20 Å and its shortest new contact is O–O at 1.49 Å)."]}, "run_times": {"this_property": ["The learned potential PET-OMat, relaxations of a supercell with a vacancy (63 atoms, 1 defect position): 27 s on 16 vCPUs (AMD EPYC).", "r²SCAN+rVV10 relaxation in a fixed cell, 6 runs (4 k-points): from 34 s (63 atoms, 7 steps) to 83 s (63 atoms, 16 steps) on 16 vCPUs, summing to 4.5 min.", "r²SCAN+rVV10 single point, 14 runs (63 atoms): from 15 s (4 k-points) to 51 s (16 k-points) on 16 vCPUs (Intel Xeon), summing to 8.7 min.", "r²SCAN+rVV10 single point, 2 runs (8 atoms): 4 s (32 k-points) and 5 s (128 k-points) on 4 vCPUs (AMD EPYC).", "Together these used 3.7 vCPU-hours.", "Its runs, timed or not, include those on the perfect crystal, but not any shared ones behind its element's energy."]}}